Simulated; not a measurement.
{"formula": "GdTiSbO6", "space_group": "P312", "property": "electric field gradients and quadrupole couplings", "method": {"name": "r²SCAN", "program": "dft", "known_error": "In our tests on 74 crystals, none a known magnet or with a U, 83 quadrupole couplings lay typically 10% from the measured ones, but small ones can be far off, and in four salts with nearly degenerate d orbitals Fe's Mössbauer splittings were mostly 1.6 to 3 times too large."}, "notes": ["The gradients are for atoms at rest. Vzz is the tensor's principal value of largest size. A coupling is the size of eQVzz/h, for the isotope's tabulated quadrupole moment Q (Stone, IAEA, INDC(NDS)-0833, 2021).", "Spin–orbit coupling is left out, which can move the gradients at and beside Gd and Sb. In our tests it moved some heavy elements' by next to nothing, and Bi's in Bi₂Se₃ by over half.", "The gradient at Gd is less sure than the known error says: in our tests on three metals, Gd's was 0.4 to 1.6 times the measured one.", "The gradients are those of the magnetic state, whose order, uneven filling of the orbitals or slight distortion can give a site a gradient or an asymmetry that the structure's symmetry forbids. Where it makes a site's atoms differ, the largest is given. An NQR line leaves out the hyperfine field of that order, which would split it.", "The remaining notes are on the crystal's structure and ground state.", "In a wide-gap oxide of Ti, V, Nb, Ta, Mo or W, the gap in r²SCAN is typically 0 to 15% below the measured edge of absorption, by our tests.", "r²SCAN can choose the wrong magnetic order, or give one to a crystal that really has none."], "caution": "The crystal's structure or ground state is in some doubt; see the notes after the results.", "values": {"sites": {"Gd": {"Vzz_1e21_V_per_m2": -4.3, "asymmetry": 0.0, "isotope": "155Gd", "quadrupole_coupling_size_MHz": 132, "highest_NQR_line_MHz": 66.0}, "Ti": {"Vzz_1e21_V_per_m2": 1.61, "asymmetry": 0.0, "isotope": "49Ti", "quadrupole_coupling_size_MHz": 9.64, "highest_NQR_line_MHz": 2.07}, "Sb": {"Vzz_1e21_V_per_m2": 2.42, "asymmetry": 0.0, "Vzz_axis": "along c", "isotope": "121Sb", "quadrupole_coupling_size_MHz": 31.8, "highest_NQR_line_MHz": 9.54}, "O": {"Vzz_1e21_V_per_m2": 6.23, "asymmetry": 0.51, "isotope": "17O", "quadrupole_coupling_size_MHz": 3.86, "highest_NQR_line_MHz": 1.11}}}, "structure": {"cell": {"a": 5.187, "c": 4.938}, "sites": [["Gd", "1a", 0, 0, 0], ["Ti", "1d", "1/3", "2/3", 0.5], ["Sb", "1f", "2/3", "1/3", 0.5], ["O", "6l", 0.0019, 0.366, 0.2811]], "relaxed_in": "r²SCAN", "starting_structure": "a calculated one, made by putting other elements into a structure from the Materials Project or the Crystallography Open Database and relaxing it with the learned potential PET-OMat"}, "ground_state": {"method": "r²SCAN", "program": "dft", "energy_above_hull_meV_per_atom": 15, "magnetic_order": "ferromagnetic", "kind_of_order_is_decided_in_this_method": false}, "notes_on_the_results": {"notes": ["By Löwdin's projections, Sb's p orbital along the axis of Vzz holds 0.58 electrons, and the two across it 0.59 each on average. These counts move charge from anions to cations, so they compare only between sites with like neighbours, and to about 0.03 electron. In our tests an imbalance of under 0.2 electron followed the gradient poorly.", "The remaining notes are on the crystal's structure and ground state.", "The magnetic order is undecided, since the lowest states are too close to rank with confidence."]}, "run_times": {"this_property": ["r²SCAN single point with electric field gradients (9 atoms, 8×8×8 k-mesh, spin-polarised): 2.6 min on 4 vCPUs (Intel Xeon).", "r²SCAN single point (9 atoms, 8×8×8 k-mesh, spin-polarised): 2.2 min on 4 vCPUs (Intel Xeon).", "Together these used 19 vCPU-minutes."]}}